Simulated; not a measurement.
{"formula": "Fe3BO6", "space_group": "Pnma", "property": "dielectric response", "method": {"name": "r²SCAN+U (U = 2.5 eV on Fe) finite displacements for the vibrations and the Born charges, by forces and Berry phases, and HSE06 perturbation theory for the electronic permittivity, at 0 K, in its magnetic order", "program": "dft", "known_error": "In our tests of this method on magnetic insulators in which HSE06 gave a value, most of them with a U, the electronic permittivity was typically 5% from the measured one (12 crystals, whose mean errors reached 10%), and the static one typically 7% (15, many measured at room temperature, whose mean errors reached 21%)."}, "notes": ["Perturbation theory here doesn't take r²SCAN with spin, so the electronic permittivity is HSE06's, on the same structure.", "The indices and the reflectance, at normal incidence, hold well below the gap and above the vibrations, and the polarisability is by Clausius and Mossotti's relation. A single permittivity is a mean over directions, and the single index and the reflectance follow from the mean electronic permittivity. The principal indices are listed lowest first, and the birefringence is their spread.", "Tensors have x along a and y in the plane of a and b, and a Born tensor is that of the atom at its site's listed position, with a row for each direction of the field. An element's sites are numbered in the structure's order.", "The listed frequencies are harmonic, at Γ and transverse, with each degenerate set given once. Stability away from Γ wasn't calculated.", "The remaining notes are on the crystal's structure and ground state.", "In our tests on oxides, the gap in r²SCAN with a U missed measured ones by 0.5 eV on average, and was about as often too wide as too narrow.", "r²SCAN+U can choose the wrong magnetic order, or give one to a crystal that really has none."], "values": {"static_permittivity": 16.1, "electronic_permittivity": 5.0, "ionic_permittivity": 11.1, "refractive_index": 2.24, "principal_refractive_indices": [2.191, 2.226, 2.291], "birefringence": 0.1, "reflectance_below_the_gap": 0.146, "electronic_polarisability_Å3_per_formula_unit": 13.1, "static_permittivity_tensor": [[17.7, 0, 0], [0, 17.2, 0], [0, 0, 13.3]], "electronic_permittivity_tensor": [[4.96, 0, 0], [0, 5.25, 0], [0, 0, 4.8]], "born_charges_e": [{"site": "Fe1", "mean": 3.83, "tensor": [[3.7, 0, -0.14], [0, 4.01, 0], [-0.26, 0, 3.76]]}, {"site": "Fe2", "mean": 3.65, "tensor": [[3.93, 0.31, -0.01], [0.19, 3.88, -0.04], [0.21, -0.47, 3.13]]}, {"site": "B", "mean": 2.51, "tensor": [[2.31, 0, -0.1], [0, 2.29, 0], [-0.25, 0, 2.93]]}, {"site": "O1", "mean": -2.27, "tensor": [[-1.96, 0, 0.09], [0, -1.97, 0], [0.31, 0, -2.88]]}, {"site": "O2", "mean": -2.25, "tensor": [[-2.52, 0, 0.15], [0, -2.07, 0], [0.59, 0, -2.16]]}, {"site": "O3", "mean": -2.22, "tensor": [[-2.3, 0.09, 0.23], [-0.04, -2.47, 1.15], [0.27, 0.78, -1.88]]}, {"site": "O4", "mean": -2.34, "tensor": [[-2.39, -0.37, -0.26], [-0.29, -2.54, -0.13], [-0.01, -0.24, -2.09]]}], "infrared_active_frequencies_cm-1": [122, 147, 172, 179, 201, 214, 228, 230, 254, 277, 291, 292, 307, 308, 316, 322, 324, 335, 353, 369, 406, 412, 413, 470, 488, 488, 528, 530, 570, 599, 606, 635, 651, 661, 705, 721, 723, 798, 802, 812, 839, 875, 1003, 1009], "permittivity_that_each_adds": [0.31, 0.01, 0.64, 0.0, 0.27, 0.23, 0.31, 0.02, 0.1, 1.86, 0.01, 0.6, 0.8, 1.36, 1.37, 0.29, 0.11, 0.48, 0.11, 0.0, 0.09, 0.06, 0.05, 0.02, 0.09, 0.02, 0.4, 0.0, 0.01, 0.38, 0.0, 0.04, 0.04, 0.22, 0.0, 0.0, 0.0, 0.0, 0.28, 0.02, 0.23, 0.0, 0.22, 0.0], "other_optical_frequencies_cm-1": [111, 121, 123, 150, 151, 159, 164, 173, 176, 178, 181, 182, 202, 216, 221, 237, 241, 242, 259, 279, 282, 290, 293, 293, 304, 306, 312, 315, 317, 326, 331, 342, 378, 384, 384, 386, 387, 388, 401, 409, 412, 430, 454, 455, 457, 470, 483, 491, 496, 508, 526, 527, 591, 592, 605, 615, 615, 628, 697, 702, 711, 722, 741, 755, 797, 806, 821, 832, 866, 890, 907, 1002, 1009], "highest_polar_longitudinal_frequency_cm-1": 1090}, "structure": {"cell": {"a": 10.06, "b": 8.549, "c": 4.474}, "sites": [["Fe", "4c", 0.0874, 0.25, 0.0256], ["Fe", "8d", 0.1288, 0.5646, 0.5195], ["B", "4c", 0.2827, 0.25, 0.5894], ["O", "4c", 0.2814, 0.25, 0.2684], ["O", "4c", 0.4189, 0.25, 0.7249], ["O", "8d", 0.0348, 0.0824, 0.2656], ["O", "8d", 0.2148, 0.1119, 0.7342]], "relaxed_in": "r²SCAN+U (U = 2.5 eV on Fe)", "starting_structure": "a measured one from the Crystallography Open Database"}, "ground_state": {"method": "r²SCAN+U", "program": "dft", "energy_above_hull_meV_per_atom": 3, "magnetic_order": "antiferromagnetic"}, "notes_on_the_results": {"notes": ["Of the 11.1 that the ions add to the mean permittivity, 1.86 comes from the vibration at 277 cm⁻¹ (kinetic energy 52% Fe and 42% O), 1.37 from that at 316 cm⁻¹ (68% Fe and 30% O) and 1.36 from that at 308 cm⁻¹ (48% O and 44% Fe). The lowest vibration that adds 0.1 or more is at 122 cm⁻¹ (84% Fe and 15% O), and adds 0.31. The polar vibrations' mean frequency, weighted by what each adds and taken over inverse squares, is 276 cm⁻¹.", "The lowest optical vibration's kinetic energy is 65% Fe and 29% O, and the highest one's 78% B and 21% O.", "The structure's symmetry forbids piezoelectricity.", "For comparison, the crystal was relaxed again and calculated wholly in PBEsol, with a U of 3.5 eV on Fe. Its volume there is 0.4% smaller. That gives a mean electronic permittivity of 6.74 and a static one of 18.9, with the lowest vibration at 104 cm⁻¹. That relaxation, and any run in PBEsol with phonons or Berry phases, count in this record's times, but not in its values."]}, "run_times": {"this_property": ["r²SCAN+U finite-difference Γ-point phonons with their ground state (40 atoms, 40 k-points, spin-polarised): 58 min on 16 vCPUs (AMD EPYC).", "r²SCAN+U single point with Berry-phase polarisation, 35 runs (40 atoms, 84 k-points, spin-polarised): 3.6 to 9.7 min each on 16 vCPUs (AMD EPYC), summing to 4.0 h.", "HSE06 single point (40 atoms, 12 k-points, spin-polarised): 54 s on 16 vCPUs (AMD EPYC).", "HSE06 DFPT permittivity and Born charges with their ground state (40 atoms, 12 k-points, spin-polarised): 23 min on 32 vCPUs (AMD EPYC).", "PBEsol+U single point, 2 runs (40 atoms, spin-polarised): 18 s (45 k-points) and 26 s (108 k-points) on 16 vCPUs (AMD EPYC).", "PBEsol+U relaxation (40 atoms, 45 k-points, spin-polarised, 5 steps): 25 s on 16 vCPUs (AMD EPYC).", "PBEsol+U single point with band energies, 3 runs (40 atoms, 108 k-points, spin-polarised): from 36 s (bands at 17 k-points) to 51 s (bands at 71 k-points) on 16 vCPUs (AMD EPYC), summing to 2.1 min.", "PBEsol+U DFPT Γ-point phonons, permittivity and Born charges with their ground state (40 atoms, 40 k-points, 160-point k-mesh for the field's response in a reduced basis, spin-polarised): 81 min on 32 vCPUs (AMD EPYC).", "Together these used 137 vCPU-hours."]}}